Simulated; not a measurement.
{"formula": "C10H6CaN4O4", "space_group": "I4_1/amd", "property": "Bader charges", "method": {"name": "r²SCAN+rVV10, with Bader's analysis of the density", "program": "our DFT code", "known_error": "In our tests on over 100 crystals, our DFT code's and VASP's mean charges of an element differed by 0.01 e in the median, and by about 0.3 e at most, in perchlorates, where our DFT code's match a calculation with all the electrons."}, "notes": ["Sites are numbered by element in the order of the structure's list, and are given only where an element's atoms differ by 0.05 e or more.", "A Bader charge is not an oxidation state: in a salt it's usually smaller, and in an alloy it also counts how the atoms share the space.", "Our own script averages the atoms' charges, and gives any maximum of the density on a bond between two like atoms of a non-metal or metalloid to those atoms.", "The remaining notes are on the crystal's structure and ground state.", "The gap in r²SCAN+rVV10 is typically 20 to 30% too narrow, by our tests."], "structure": {"origin_choice": 2, "cell": {"a": 6.495, "c": 25.402}, "sites": [["Ca", "4a", 0, 0.75, 0.125], ["C", "8e", 0, 0.25, 0.1081], ["C", "8e", 0, 0.25, 0.168], ["C", "8e", 0, 0.25, 0.2727], ["C", "16h", 0, 0.0676, 0.2444], ["O", "16h", 0, 0.0782, 0.0857], ["N", "16h", 0, 0.0668, 0.1917], ["H", "8e", 0, 0.25, 0.3153], ["H", "16h", 0, 0.0802, 0.7358]], "relaxed_in": "r²SCAN+rVV10", "starting_structure": "a measured one from the Crystallography Open Database"}, "values": {"mean_charges_e": {"Ca": 1.66, "C": 0.8, "O": -1.28, "N": -1.31, "H": 0.11}, "charges_of_unlike_sites_e": {"C1": 1.78, "C2": 1.14, "C3": -0.02, "C4": 0.56, "H1": 0.07, "H2": 0.14}, "mean_basin_volumes_Å3": {"Ca": 12.0, "C": 8.3, "O": 17.3, "N": 14.7, "H": 6.2}}, "ground_state": {"method": "r²SCAN+rVV10", "program": "our DFT code", "energy_above_hull_meV_per_atom": 218, "magnetic_order": "none"}, "notes_on_the_results": {"notes": ["The basins leave out 3% of the cell, where the density is under 0.001 electrons per bohr³."]}, "run_times": {"this_property": ["Our DFT code, r²SCAN+rVV10 single point with Bader charges (50 atoms, 64 k-points): 23 s on 16 vCPUs (AMD EPYC)."]}}